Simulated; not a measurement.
{"formula": "Sc6Sn2O", "space_group": "Fm-3m", "property": "surface energy and work function", "of": {"face": "(1 0 0)", "terminations": ["Sc2Sn2, with Sc4O at 2.24 Å beneath it as cut", "Sc4O, with Sc2Sn2 at 2.24 Å beneath it as cut"]}, "method": {"name": "r²SCAN on a slab", "program": "dft", "known_error": "In our r²SCAN tests on four faces of Fe and Ni, work functions were 0.25 to 1.0 eV too low, and Fe's mean surface energy matched measurement; other magnets' are untested."}, "notes": ["The slab was started in the crystal's magnetic order, and no other was tried at the face.", "The surface stress is rough: in our test on one face of a metal, it went from 0.8 to 1.9 N/m with the mesh and the thickness.", "The moments are sizes, for each element's outermost atoms, however deep those lie. Each is within a sphere whose radius is about 0.4 of its atom's shortest bond, so a change in that bond at the face changes the value by that alone.", "The cut breaks 19.9 Sc–Sc (3.15 to 3.18 Å), 19.9 Sc–Sn (3.17 Å) and 2.5 Sc–O (2.25 Å) bonds per nm², for the two new faces together.", "The slab's two sides differ, so its energy and stress are their means, and any pair of numbers is in the order of the terminations.", "The slab is bare and stoichiometric. A learned potential (PET-OMat) chose its cut and starting positions, from which r²SCAN relaxed it, with its middle held. A reconstruction may have been missed, and no other thickness was tried.", "The values leave out spin–orbit coupling.", "The remaining notes are on the crystal's structure and ground state.", "r²SCAN can give a metal moments that are too large, or that the real one lacks, and can choose the wrong order."], "caution": "The crystal's structure or ground state is in some doubt; see the notes after the results.", "structure": {"cell": {"a": 8.956}, "sites": [["Sc", "24e", 0.2514, 0, 0], ["Sn", "8c", 0.25, 0.25, 0.25], ["O", "4a", 0, 0, 0]], "relaxed_in": "r²SCAN", "starting_structure": "a calculated one from the Alexandria database", "slab": {"atoms": 27, "thickness_A": 13.4, "surface_cell": {"a": 6.33, "b": 6.33, "gamma": 90.0}}}, "values": {"mean_surface_energy_J_per_m2": 1.12, "work_function_eV": [3.47, 3.67], "mean_tensile_surface_stress_averaged_over_directions_N_per_m": 2.1, "outer_atoms_move_out_from_slab_middle_A": [{"Sc": {"least": -0.02, "greatest": 0.1}, "Sn": -0.09}, {"Sc": 0.01, "O": 0.04}], "moment_within_spheres_of_topmost_atoms_μB": [{"Sc": 0.29}, {"Sc": 0.28}], "their_moment_within_spheres_in_the_crystal_μB": [{"Sc": 0.34}, {"Sc": 0.34}]}, "ground_state": {"method": "r²SCAN", "program": "dft", "energy_above_hull_meV_per_atom": 47, "magnetic_order": "ferromagnetic"}, "notes_on_the_results": {"notes": ["The remaining notes are on the crystal's structure and ground state.", "Another structure of this formula, one from Alexandria in space group P-3m1, lies 41 meV per atom below the crystal."]}, "run_times": {"this_property": ["The learned potential PET-OMat, first guess at the structure, which DFT may not use (9 atoms): 15 s on 4 vCPUs (Intel Xeon).", "The learned potential PET-OMat, screening and relaxations of candidate slabs, 3 runs (at most 96 atoms): from 35 s (1 face) to 1.7 min (7 faces) on 16 vCPUs (AMD EPYC), summing to 3.0 min.", "r²SCAN relaxation in a fixed cell, 5 runs (spin-polarised, cell with vacuum): from 65 s (36 atoms, 24 k-points, 6 steps) to 5.2 min (36 atoms, 30 k-points, 5 steps) on 16 vCPUs, summing to 12 min.", "r²SCAN single point, 8 runs (spin-polarised): from 42 s (27 atoms, 81 k-points, cell with vacuum) to 4.3 min (18 atoms, 585 k-points) on 16 vCPUs, summing to 18 min.", "r²SCAN single point (9 atoms, 1,053 k-points, spin-polarised): 2.1 min on 4 vCPUs (Intel Xeon).", "Together these used 8.9 vCPU-hours.", "These runs were for 5 cuts of its faces together."]}}